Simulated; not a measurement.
{"formula": "Ba2Nb5O9", "space_group": "P4/mmm", "property": "vacancy", "of": {"defect": "Nb vacancy", "site": ["Nb", "2h", 0.5, 0.5, 0.337], "charge": 0}, "method": {"name": "r²SCAN supercell, relaxed in a fixed cell", "program": "dft", "known_error": "In 25 pure metals the vacancy's energy was 0.3 eV from the measured one on average and up to 1.1 eV off; no alloy or metallic compound was checked, and of magnetic compounds only two oxides, whose O vacancies were 0.3 and 0.9 eV too high."}, "notes": ["It is in a supercell of 80 atoms that repeats every 9.3 Å.", "In the compound the chemical potential of Nb is at most its element's, and wherever it is lower, the vacancy costs less by as much.", "An element's sites are numbered in the order in which the structure lists them."], "structure": {"cell": {"a": 4.179, "c": 12.246}, "sites": [["Ba", "2g", 0, 0, 0.1682], ["Nb", "1c", 0.5, 0.5, 0], ["Nb", "2e", 0, 0.5, 0.5], ["Nb", "2h", 0.5, 0.5, 0.337], ["O", "1b", 0, 0, 0.5], ["O", "2f", 0, 0.5, 0], ["O", "2h", 0.5, 0.5, 0.1607], ["O", "4i", 0, 0.5, 0.3273]], "relaxed_in": "r²SCAN", "starting_structure": "a measured one from the Crystallography Open Database"}, "values": {"formation_energy_with_its_atom_put_in_its_element_eV": 2.26, "the_same_with_no_atom_moved_eV": 4.25, "element_as": "bcc Nb (space group Im-3m)", "change_of_net_moment_muB": 0.0}, "ground_state": {"method": "r²SCAN", "program": "dft", "energy_above_hull_meV_per_atom": 0, "magnetic_order": "none"}, "notes_on_the_results": {"notes": ["Of the sites that DFT relaxed, the cheapest is Nb3.", "Relaxing moves the nearest atoms: 5 O by 0.14 Å outwards on average.", "A learned potential (PET-OMat) gave DFT its first guesses, and found no other low minimum by pushing the atoms around this vacancy. Also relaxed: Nb2, 0.40 eV higher (its largest move is Nb's 0.10 Å); Nb1, 0.72 eV higher (its largest move is O's 0.25 Å)."]}, "run_times": {"this_property": ["The learned potential PET-OMat, relaxations of a supercell with a vacancy (79 atoms, 3 defect positions): 33 s on 16 vCPUs (Intel Xeon).", "r²SCAN relaxation in a fixed cell, 4 runs (18 k-points): from 3.3 min (79 atoms, 5 steps) to 9.8 min (79 atoms, 7 steps) on 16 vCPUs (AMD EPYC), summing to 23 min.", "r²SCAN single point, 11 runs: from 27 s (16 atoms, 720 k-points) to 21 min (79 atoms, 144 k-points) on 16 vCPUs, summing to 42 min.", "r²SCAN single point (16 atoms, 90 k-points): 21 s on 4 vCPUs (AMD EPYC).", "Together these used 17 vCPU-hours.", "Its runs, timed or not, include those on the perfect crystal, but not any shared ones behind its element's energy."]}}